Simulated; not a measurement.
{"formula": "Nb3Ru4Cu", "space_group": "I4/mmm", "property": "optical response and colour of a metal", "method": {"name": "r²SCAN", "program": "dft", "known_error": "In our tests on 21 metals, its reflectance near 633 nm missed the measured one by 4 percentage points in the median, but by 19 to 28 in copper, TiN and AuAl₂, and in an earlier test by 38 in VN."}, "notes": ["The spectrum is that of independent particles, without local fields or spin–orbit coupling. The free electrons' damping isn't calculated, but taken as 0.1 eV. The transitions between bands are smeared by 0.1 eV, and their lifetimes, which would smooth peaks and dips, are left out.", "A reflectance is a flat surface's at normal incidence, and the colour is that of its mirror reflection in daylight. They and ε are means over polarisations. The film is free-standing and has that mean ε, and the sunlight is AM1.5G. The sphere is far smaller than the wavelength, and a value for a range is a mean over photon energy. The dip is the lowest clear local minimum from 390 to 750 nm, and its place is only rough.", "The lowest plasmon is taken as the first energy at which ε₁ rises through zero with an ε₂ under 2, or under 5 if that zero is sharp. The strongest peak of energy loss can lie far higher. Over 8 eV ε₁ often grazes zero, so the plasmon can be many eV wide, and another zero could have counted. Its energy hasn't been tested against measurement."], "values": {"unscreened_plasma_energy_of_free_electrons_eV": 2.86, "polarisation_of_plasmon_and_onset": "none, as they are those of the mean ε", "lowest_plasmon_eV": 14.15, "interband_onset_eV": null, "reflectance_percent": {"450 nm": 59, "550 nm": 62, "633 nm": 62, "650 nm": 63}, "permittivity_at_633_nm": {"ε1": 11, "ε2": 43}, "dip_in_reflectance": {"wavelength_nm": 460, "reflectance_percent": 59}, "interband_ε2": {"0.5 eV": 40, "0.75 eV": 40, "1 eV": 37, "1.25 eV": 37, "1.5 eV": 41, "2 eV": 41, "3 eV": 35, "5 eV": 14}, "colour_CIELAB": {"L*": 83, "a*": -1, "b*": 1, "C*": 1}, "sunlight_absorbed_by_an_opaque_piece_percent": 39, "daylight_through_a_10_nm_film_percent": 10, "width_of_hyperbolic_range_eV": 0.0, "absorption_of_a_small_sphere_in_water_um2_per_um3": {"400 to 700 nm": 6.6, "700 to 1350 nm": 2.1}, "mean_interband_ε2_from_800_to_2500_nm": 39}, "structure": {"cell": {"a": 4.421, "c": 12.297}, "sites": [["Nb", "2a", 0, 0, 0], ["Nb", "4e", 0, 0, 0.2595], ["Ru", "8g", 0, 0.5, 0.1263], ["Cu", "2b", 0, 0, 0.5]], "relaxed_in": "r²SCAN", "starting_structure": "a guess, made by putting other elements into another crystal's structure, and relaxing or resizing it with learned potentials"}, "ground_state": {"method": "r²SCAN", "program": "dft", "energy_above_hull_meV_per_atom": 0, "magnetic_order": "none"}, "notes_on_the_results": {"notes": ["The mean ε₁ first rises through zero at 0.34 eV, but with an ε₂ of 59 that is too damped to count as a plasmon. The lowest zero that is sharp, or has little loss, is the plasmon at 14.15 eV.", "Up to 8 eV, the mean ε₂ of the transitions between bands has a local peak of 48 at 1.8 eV. It is already over 1 at 0.3 eV, the lowest energy that is looked at, so no onset is given. A clear window, in which it stays under 1 just above the plasmon, is looked for only where the plasmon lies under 5 eV.", "At 633 nm, depending on the polarisation, it reflects 61% across c and 65% along c, a contrast of 4 points.", "The absorption of a small sphere of it in water has no strong, clear peak between 0.5 and 5 eV, but rises to 35 μm² per μm³ by 5 eV. The sphere's plasmon needs ε₁ near −3.5 and a small ε₂.", "From 2.35 eV to 2.52 eV, ε₁ is negative for one polarisation and positive for another, and that is the widest of several such stretches. But to count as hyperbolic it has to be larger in size than ε₂ in both, and no such range is 0.05 eV wide. Within that stretch it comes nearest at 2.44 eV, where ε is 6.2 + 38i across c and −1.9 + 36i along c."]}, "run_times": {"this_property": ["r²SCAN single point with independent-particle optics (8 atoms, 512 k-points, 135 bands, k·p interpolation between the k-points): 1.8 min on 4 vCPUs (AMD EPYC)."]}}